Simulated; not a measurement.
{"formula": "ZnAlB", "space_group": "P-3m1", "property": "Bader charges", "method": {"name": "r²SCAN, with Bader's analysis of the density", "program": "our DFT code", "known_error": "In our tests on over 100 crystals, our DFT code's and VASP's mean charges of an element differed by 0.01 e in the median, and by about 0.3 e at most, in perchlorates, where our DFT code's match a calculation with all the electrons."}, "notes": ["A Bader charge is not an oxidation state: in a salt it's usually smaller, and in an alloy it also counts how the atoms share the space.", "Our own script averages the atoms' charges, and gives any maximum of the density on a bond between two like atoms of a non-metal or metalloid to those atoms.", "Electrons between the atoms, as in an electride, count as an atom's unless the density has a maximum there."], "structure": {"cell": {"a": 2.97, "c": 9.443}, "sites": [["Zn", "2d", "1/3", "2/3", 0.1052], ["Al", "2c", 0, 0, 0.3249], ["B", "2d", "1/3", "2/3", 0.5068]], "relaxed_in": "r²SCAN", "starting_structure": "a calculated one from the Alexandria database"}, "values": {"mean_charges_e": {"Zn": -0.36, "Al": 1.57, "B": -1.21}, "mean_basin_volumes_Å3": {"Zn": 16.8, "Al": 8.3, "B": 10.9}}, "ground_state": {"method": "r²SCAN", "program": "our DFT code", "energy_above_hull_meV_per_atom": 50, "magnetic_order": "none"}, "run_times": {"this_property": ["Our DFT code, r²SCAN single point with Bader charges (6 atoms, 1,734 k-points): 21 s on 4 vCPUs (AMD EPYC)."]}}